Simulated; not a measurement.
{"formula": "SrYF5", "space_group": "C2/c", "property": "point defect", "of": {"defect": "Y vacancy"}, "method": {"name": "HSE06 supercell at one k-point, with the atoms held where r²SCAN left them after a search in PBEsol, and corrected for its size", "program": "VASP 6.6.1, with our DFT code for the band gap and the permittivities, and pydefect 0.10.1 for the correction"}, "notes": ["Charges from +3 to −3 were calculated, in a supercell of 56 atoms whose images lie 9.8 Å apart. There, at one mean-value k-point, away from Γ, VASP relaxed 53 defect structures with PBEsol, and then, with r²SCAN, the best at each charge that the defect held. A relaxation stops, often at its first step in the second functional, once it is predicted to gain under 4 meV more in the first or 8 meV in the second, and that gain is counted. One that runs out of steps may have up to 50 meV left. The size correction (after Kumagai and Oba) uses a static permittivity of 8 to 32 by axis.", "VASP then ran HSE06 on six of the defect's structures and on the perfect cell, with the atoms held. Those are the states that were stable in r²SCAN or might become so, and the hybrid hasn't tested any other charge. The valence-band top is the perfect cell's highest level, moved by r²SCAN's step from its k-point to the true top, and the gap of 9.5 eV is HSE06's by our DFT code.", "The remaining notes are on the crystal's structure and ground state.", "The gap of a halide in r²SCAN is typically 25 to 35% too narrow, by our tests."], "caution": "Some of these results are doubtful; see the notes after them.", "values": {"stable_charges": null, "transition_levels": null}, "structure": {"cell": {"a": 4.289, "b": 15.66, "c": 5.673, "beta": 93.2}, "sites": [["Sr", "4e", 0, 0.1766, 0.25], ["Y", "4e", 0, 0.4239, 0.25], ["F", "4e", 0, 0.8757, 0.25], ["F", "8f", 0.0081, 0.3106, 0.0007], ["F", "8f", 0.2354, 0.4617, 0.6028]], "relaxed_in": "r²SCAN", "starting_structure": "a calculated one, made by putting other elements into a structure from the Materials Project or the Crystallography Open Database and relaxing it with the learned potential PET-OMat"}, "ground_state": {"method": "r²SCAN", "program": "our DFT code", "energy_above_hull_meV_per_atom": 16, "magnetic_order": "none"}, "notes_on_the_results": {"notes": ["Its levels in HSE06 aren't settled, since not every run finished soundly.", "Counting from the valence-band top, the study from r²SCAN's energies, in the same gap, has (+2/+1) at 1.22 eV; (+1/0) at 1.30 eV; (0/−1) at 1.55 eV; (−1/−2) at 1.89 eV; (−2/−3) at 2.72 eV. Not all of that study's levels are settled.", "These further numbers aren't settled. By HSE06's own states, at +2, +1, −1, −2 and −3, (+2/+1) lies 1.10 eV above the valence-band top, (+1/−2) lies 1.44 eV above the valence-band top and (−2/−3) lies 2.62 eV above the valence-band top."], "on_the_method": {"known_error": "This sort of defect wasn't checked systematically, but donors' levels deeper than 0.1 eV were 0.3 eV from measured ones on average, and anion vacancies' 0.5 eV."}}, "run_times": {"this_property": ["Our DFT code, r²SCAN single point (14 atoms, 48 k-points): 7 s on 4 vCPUs (AMD EPYC).", "Our DFT code, HSE06 single point with band energies (14 atoms, 36 k-points, bands at 3 k-points): 39 s on 16 vCPUs (AMD EPYC).", "Our DFT code, r²SCAN single point with band energies (14 atoms, 108 k-points, bands at 4 k-points): 11 s on 4 vCPUs (AMD EPYC).", "Our DFT code, r²SCAN DFPT Γ-point phonons, permittivity and Born charges with their ground state (14 atoms, 48 k-points, further k-points of its own for the field's response): 29 s on 16 vCPUs (AMD EPYC).", "pydefect, finite-size charge corrections, 60 runs: 2 to 3 s each on 4 vCPUs, summing to 2.3 min.", "Its runs, timed or not, include those on the perfect crystal, and the semilocal search for the defect's structures."]}}